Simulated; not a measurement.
{"material": "amorphous B₆₉H₂₁N₁₀ at 1.824 g/cm³", "nominal_atomic_percent": {"B": 69.0, "H": 21.0, "N": 10.0}, "how_its_cells_were_made": "Learned potentials (NEPs) cooled 6 melts of about 118 atoms (starting temperature 2500 to 3300 K) at 5.4 to 24 K/ps, at the stated density. Of several coolings of each, the amorphous one of lowest energy was annealed by the learned potential PET-MAD. The amorphous ones were 6 from NEP89. VASP, in r²SCAN+rVV10 without spin, then relaxed each glass's atoms at 0 K. Springs hindered gas molecules from forming while it was hot. The density is an input. So fast a quench leaves far more dangling bonds than a real film has, and the composition may really crystallise or unmix.", "caution": "Some of these results are doubtful; see the notes after them.", "cell": "Number 4 of 6. One cell's values scatter about the glass's.", "atoms_in_the_cell": {"B": 81, "H": 25, "N": 12}, "structure": {"method": "A learned potential's quench, last relaxed in r²SCAN+rVV10 by our DFT code.", "cubic_cell_side_angstrom": 9.91, "positions_angstrom": {"B": [[4.95, 3.96, 2.03], [6.79, 2.54, 9.35], [2.85, 8.06, 9.77], [0.4, 5.62, 7.73], [8.55, 2.93, 5.55], [9.11, 5.81, 6.45], [2.49, 1.96, 5.45], [2.01, 1.05, 1.53], [6.64, 4.26, 1.85], [3.54, 1.1, 4.03], [3.0, 9.31, 4.04], [8.1, 1.91, 8.36], [7.87, 6.52, 0.31], [5.57, 3.83, 9.04], [1.09, 0.97, 6.09], [8.99, 2.46, 1.37], [0.48, 3.76, 8.12], [5.11, 0.66, 4.49], [1.43, 8.25, 2.23], [4.94, 9.39, 1.95], [0.26, 2.47, 6.07], [6.9, 8.76, 5.94], [5.53, 0.0, 6.05], [1.09, 1.11, 9.88], [1.84, 0.61, 4.48], [7.42, 8.63, 4.04], [6.35, 8.17, 0.98], [0.3, 7.84, 9.36], [1.86, 3.2, 6.58], [9.37, 9.88, 0.2], [2.29, 6.72, 8.71], [3.38, 1.84, 2.4], [5.15, 8.03, 3.03], [2.4, 2.3, 3.84], [0.54, 3.52, 1.47], [2.13, 4.74, 5.59], [6.06, 1.63, 5.54], [1.82, 2.67, 0.66], [4.01, 7.8, 8.83], [0.9, 1.04, 2.98], [6.13, 2.67, 2.43], [1.46, 3.36, 4.93], [5.08, 2.15, 9.6], [7.61, 7.47, 2.69], [6.46, 9.82, 1.34], [6.2, 1.61, 0.92], [4.34, 3.56, 0.41], [1.64, 2.51, 2.36], [8.8, 4.69, 4.89], [8.11, 9.03, 8.1], [7.7, 1.57, 5.0], [9.85, 2.56, 2.85], [6.16, 9.79, 3.27], [8.77, 3.08, 7.33], [4.02, 7.94, 4.29], [0.36, 2.83, 9.69], [2.66, 7.36, 1.44], [4.4, 5.7, 7.89], [9.15, 0.89, 2.46], [0.72, 4.91, 4.53], [0.7, 9.82, 1.52], [8.83, 4.77, 7.98], [7.98, 0.97, 1.12], [9.11, 1.59, 9.66], [7.2, 0.52, 6.29], [1.93, 4.81, 7.31], [7.85, 0.45, 3.57], [8.22, 4.36, 6.44], [3.54, 8.38, 2.6], [3.43, 0.18, 2.36], [6.43, 1.64, 3.78], [7.39, 2.86, 1.16], [7.04, 4.2, 0.07], [8.26, 9.68, 5.13], [6.35, 7.48, 8.33], [1.4, 8.28, 0.62], [9.75, 3.35, 4.36], [5.48, 4.84, 0.6], [5.59, 8.8, 4.66], [0.99, 5.91, 6.09], [4.68, 2.34, 1.52]], "H": [[8.07, 5.28, 4.17], [7.27, 4.95, 2.55], [5.1, 5.94, 0.47], [9.39, 6.6, 1.86], [0.95, 5.51, 3.53], [0.88, 8.05, 3.27], [4.72, 9.75, 6.9], [4.42, 1.43, 8.92], [1.6, 0.62, 8.94], [8.98, 0.61, 7.21], [9.02, 4.83, 0.12], [9.39, 9.45, 5.47], [2.65, 6.18, 1.69], [2.81, 3.49, 8.93], [5.93, 6.31, 2.03], [8.6, 6.84, 6.24], [1.2, 0.14, 6.95], [3.22, 5.04, 5.21], [4.25, 4.48, 2.84], [5.62, 2.59, 6.08], [2.5, 4.56, 0.18], [1.34, 7.04, 5.94], [0.53, 4.71, 1.53], [3.74, 6.91, 4.81], [4.88, 3.86, 7.06]], "N": [[2.95, 5.64, 8.02], [7.2, 8.13, 7.38], [0.83, 6.69, 8.65], [9.11, 8.79, 9.15], [8.43, 6.84, 1.65], [5.24, 4.52, 7.74], [6.83, 7.38, 9.74], [8.02, 0.53, 7.57], [8.22, 5.15, 9.48], [4.95, 7.06, 8.11], [6.18, 7.27, 2.27], [2.86, 3.62, 0.03]]}}, "density": {"method": "It's an input.", "g_per_cm3": 1.82}, "pressure": {"method": "The static pressure at that density, in r²SCAN+rVV10 by our DFT code.", "known_error": "It was within 1.5 GPa of VASP's in 19 films. It depends on the quench, and isn't a prediction of a deposited film's stress.", "gpa": -0.6}, "thermal_conductivity": {"method": "Calculated by the harmonic theory of Allen and Feldman, in r²SCAN+rVV10 without spin, by our plane-wave PAW DFT code. That relaxed the cell's atoms again at its volume, to 0.003 eV/Å, and found its force constants by perturbation theory, at 500 eV and the k-point (¼, ¼, ¼). They were interpolated to 4×4×4 wavevectors, with the long-ranged forces of the Born charges. A mode's diffusivity sums its couplings to the others by the heat flux, and we gave that sum's delta function a Gaussian's standard deviation of 2.1 meV, which is four spacings of the lower half of the modes. The modes have Bose–Einstein statistics, and the structure is frozen at every temperature. Anharmonicity, the long free paths of sound waves, any electrons' heat and a film's interfaces are left out.", "known_error": "It failed its check, and can read far too low. For 17 films of silicon nitride, silicon and carbon at room temperature, it gave a median 0.7 of the measured value, and 0.4 to 1.0 for eight in ten. It told them apart no better than one constant does. Hydrogenated silicon came out at a third of the measured value, and a bulk diamond-like carbon at under a tenth. Three carbon films read 0.8 to 1.5 at room temperature, and 0.4 to 0.9 at 100 K.", "cautions": ["Some of these results are doubtful; see the notes after them."], "at_300_k_w_per_m_k": 0.863, "along_x_y_and_z_at_300_k_w_per_m_k": [0.958, 0.723, 0.908], "by_temperature_w_per_m_k": {"100 K": 0.303, "150 K": 0.476, "200 K": 0.63, "250 K": 0.759, "300 K": 0.863, "400 K": 1.01, "500 K": 1.1, "600 K": 1.16}, "notes_on_the_results": {"cautions": ["In this cell, halving or doubling the Gaussian changes the value at 100 K by 19%."]}}, "dielectric_response": {"method": "Perturbation theory in r²SCAN+rVV10 by our DFT code, on a shifted 2×2×2 mesh, with the ions' part from the harmonic modes at Γ. One soft mode can dominate that part in a cell.", "known_error": "These weren't checked against measurements, and defect levels in a quenched cell's gap can inflate them. In 16 cells the electronic constant was a median 7% above that of a method in VASP, and the static one 11%.", "electronic_dielectric_constant": 6.55, "static_dielectric_constant": 8.65, "mean_born_charges_e": {"B": 0.33, "H": -0.05, "N": -2.11}}, "notes_on_the_results": {"caution": ["Some or all of this glass's cells have partly unmixed, into domains about as wide as a cell. So the values can depend on the cell's size, and needn't be a uniform glass's."]}, "run_times": ["r²SCAN+rVV10 relaxation, perturbation theory with a field and Allen–Feldman sums in our DFT code (118 atoms): 462 s on 16 vCPUs (AMD EPYC)."]}